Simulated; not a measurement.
{"formula": "La5Pd2Ge5", "space_group": "C2/m", "property": "relaxed structure and formation energy", "method": {"name": "r²SCAN", "program": "dft", "known_error": "On alloys and other crystals with few anions or none in our tests, it missed measured formation enthalpies by 0.05 eV per atom and volumes by 1.5% on average. Its competing phases and elements may have used any of our builds. Put on one zero, their energies agreed within 0.13 meV per atom in nine of ten, but about one magnetic run in fifty ended in another state."}, "notes": ["DFT took every step of the relaxation. No distortion of lower symmetry was looked for, except any that an order of spins or orbitals brings, so the crystal may be unstable against one.", "The hull is built from a list of measured and predicted phases of these elements, in the same method. Most of those were relaxed by a learned potential and then loosely by DFT, which in a few left the potential's cell as it was.", "In our tests the cohesive energies of 22 transition metals missed by 0.4 eV per atom on average, and a compound carries its elements' errors in proportion.", "The states at the Fermi level are averaged over about 0.1 eV.", "A label such as La1 counts that element's sites, in the structure's order.", "The formation energy is relative to double hcp La, fcc Pd (ferromagnetic in r²SCAN, unlike the real metal; the moments lower that metal by about 10 meV per Pd atom) and diamond Ge.", "Our list of phases has no other structure of this formula, so none was compared."], "values": {"formation_energy_eV_per_atom": -0.91, "energy_above_hull_meV_per_atom": 83, "cohesive_energy_eV_per_atom": 4.85, "band_gap_eV": 0.0, "states_at_fermi_level_per_eV_per_atom": 0.51, "unenhanced_sommerfeld_coefficient_mJ_per_K2_per_mol_of_atoms": 1.21, "density_g_per_cm3": 6.93, "volume_Å3_per_atom": 25.37, "magnetic_order": "none", "dimensions_of_bonding": 3, "is_polar": false, "nearest_neighbours_Å": {"Pd–Ge": 2.61, "Ge–Ge": 2.94, "La–Ge": 3.09, "La–Pd": 3.14}, "neighbours": {"La1": "4 Pd at 3.15 Å, 6 Ge (2 at 3.16 and 4 at 3.40 Å) and 2 La at 3.91 Å", "La2": "3 Pd (1 at 3.14 and 2 at 3.16 Å), 7 Ge at 3.18 to 3.34 Å and 3 La (1 at 3.66, 1 at 3.89 and 1 at 3.91 Å)", "La3": "7 Ge at 3.09 to 3.60 Å, 1 Pd at 3.19 Å and 4 La (1 at 3.66, 1 at 3.89 and 2 at 4.00 Å)", "Pd": "3 Ge (1 at 2.61 and 2 at 2.62 Å) and 6 La at 3.14 to 3.19 Å", "Ge1": "2 Ge at 2.94 Å (180° apart) and 8 La (4 at 3.34 and 4 at 3.60 Å) [2 more Ge at 3.39 Å]", "Ge2": "2 Pd at 2.62 Å (116° apart), 1 Ge at 2.94 Å and 6 La at 3.09 to 3.22 Å", "Ge3": "1 Pd at 2.61 Å, 7 La at 3.20 to 3.40 Å and 1 Ge at 3.39 Å"}, "lowest_mixture_of_other_formulas": [{"formula": "La3Pd2Ge3", "space_group": "Cmcm", "share_of_atoms": 0.518, "formation_energy_eV_per_atom": -1.009, "structure_is_from": "Alexandria"}, {"formula": "La4Ge3", "space_group": "I-43d", "share_of_atoms": 0.259, "formation_energy_eV_per_atom": -0.974, "structure_is_by_analogy": true}, {"formula": "La2PdGe3", "space_group": "Fmmm", "share_of_atoms": 0.222, "formation_energy_eV_per_atom": -0.979, "structure_is_from": "Alexandria"}], "energy_above_that_mixture_meV_per_atom": 83}, "structure": {"cell": {"a": 15.802, "b": 4.439, "c": 11.574, "beta": 131.41}, "sites": [["La", "2a", 0, 0, 0], ["La", "4i", 0.1122, 0, 0.4186], ["La", "4i", 0.1943, 0, 0.818], ["Pd", "4i", 0.3564, 0, 0.7446], ["Ge", "2d", 0, 0.5, 0.5], ["Ge", "4i", 0.254, 0, 0.3135], ["Ge", "4i", 0.4408, 0, 0.1603]], "relaxed_in": "r²SCAN", "before_relaxation": {"source": "a calculated one from the Alexandria database", "space_group": "C2/m", "cell": {"a": 15.839, "b": 4.466, "c": 11.464, "beta": 131.32}, "sites": [["La", "2a", 0, 0, 0], ["La", "4i", 0.113, 0, 0.419], ["La", "4i", 0.1928, 0, 0.8185], ["Pd", "4i", 0.3561, 0, 0.7456], ["Ge", "2d", 0, 0.5, 0.5], ["Ge", "4i", 0.2554, 0, 0.3121], ["Ge", "4i", 0.4414, 0, 0.1621]]}}, "notes_on_the_results": {"notes": ["No lower state came from starting with parallel spins."]}, "run_times": {"relaxation_and_ground_state": ["The learned potential PET-MAD, first guess at the structure, which DFT may not use (12 atoms): 14 s on 4 vCPUs (AMD EPYC).", "r²SCAN single point, 5 runs (12 atoms): from 10 s (30 k-points, spin-polarised) to 31 s (144 k-points, light settings) on 4 vCPUs, summing to 1.9 min.", "r²SCAN single point, 13 runs: from 7 s (12 atoms, 120 k-points, spin-polarised, light settings) to 37 s (24 atoms, 72 k-points, spin-polarised, light settings) on 16 vCPUs, summing to 3.7 min.", "r²SCAN relaxation, 3 runs (12 atoms): from 9 s (48 k-points, 4 steps) to 16 s (160 k-points, 5 steps) on 16 vCPUs (AMD EPYC), summing to 40 s.", "r²SCAN single point with band energies (12 atoms, 160 k-points, bands at 225 k-points): 21 s on 16 vCPUs (AMD EPYC).", "Together these used 84 vCPU-minutes."]}}